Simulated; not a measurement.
{"formula": "SrTa2O6", "space_group": "P-31m", "property": "band gap under pressure", "method": {"name": "r²SCAN, from cells of slightly less and more volume with the shape and atoms relaxed, at 0 K", "program": "dft", "known_error": "In our tests of r²SCAN on nine mostly stiff crystals without moments, the gap's dE/d ln V was on average 1.0 eV from the measured one and its dE/dP 7 meV per GPa, though a soft crystal's error per GPa can be many times that."}, "notes": ["The slopes leave out spin–orbit coupling, which can change them.", "The remaining notes are on the crystal's structure and ground state.", "In a wide-gap oxide of Ti, V, Nb, Ta, Mo or W, the gap in r²SCAN is typically 0 to 15% below the measured edge of absorption, by our tests."], "caution": "Some of these results are doubtful; see the notes after them.", "structure": {"cell": {"a": 5.314, "c": 5.305}, "sites": [["Sr", "1a", 0, 0, 0], ["Ta", "2d", "1/3", "2/3", 0.5], ["O", "6k", 0.3817, 0, 0.2934]], "relaxed_in": "r²SCAN", "starting_structure": "a calculated one from the Alexandria database"}, "values": {"gap_slope_with_pressure_meV_per_GPa": null, "gap_slope_with_log_volume_eV": null, "least_direct_gap_slope_with_log_volume_eV": -0.56, "hydrostatic_bulk_modulus_GPa": 88.7}, "ground_state": {"method": "r²SCAN", "program": "dft", "energy_above_hull_meV_per_atom": 36, "band_gap_eV": 4.95, "band_gap_with_spin_orbit_eV": 4.9, "magnetic_order": "none"}, "notes_on_the_results": {"notes": ["With 2% less and more volume (steps of 0.02 in ln V), and the shape and atoms relaxed, the pressure changes by +1.86 and −1.68 GPa, which is a bulk modulus of 88.7 GPa. Each 1% of volume changes a by 0.12% and c by 0.75%.", "The r²SCAN gap changes by −2 meV when squeezed and by −10 meV when stretched. Those make no single slope, as the top of the valence bands moves to another k-point when stretched. The squeezed side alone gives a dE/d ln V of 0.11 eV and the stretched side −0.51, and neither counts as a result.", "The least direct gap changes by +10 meV when squeezed and by −12 meV when stretched, so its dE/d ln V is −0.56 eV and its dE/dP is 6.3 meV per GPa.", "A slope of under 1 eV in the volume is within the method's error, so even its sign is unsure.", "The remaining notes are on the crystal's structure and ground state.", "The crystal lies 36 meV per atom above another structure of this formula, a measured one (COD 1534928) in space group Pnma."]}, "run_times": {"this_property": ["r²SCAN relaxation in a fixed cell, 5 runs (9 atoms, 7×7×7 k-mesh): from 5 s (1 step) to 9 s (4 steps) on 16 vCPUs (AMD EPYC), summing to 35 s.", "r²SCAN single point with band energies, 3 runs (9 atoms, 81 k-points, bands at 39 k-points): 9 to 11 s each on 4 vCPUs (AMD EPYC), summing to 30 s.", "Together these used 11 vCPU-minutes."]}}